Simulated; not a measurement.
{"formula": "Na4EuSi2Se6", "space_group": "C2", "property": "refractive index and optical absorption", "method": {"name": "r²SCAN+rVV10 by independent particles, moved to HSE06's gap, without excitons, local fields, phonons or spin–orbit coupling", "program": "dft", "known_error": "We have no test on magnets, and in our tests on 54 other crystals with direct gaps over 1.2 eV, it missed the refractive index measured below the gap by 3% on average."}, "notes": ["The onsets share the error of HSE06's gap. In our tests on three rock-salt chalcogenides of divalent europium, HSE06's gap was 1 to 1.5 eV narrower than the measured one, and we have no test on its other compounds.", "Coordinates of k are in the reciprocal axes of the conventional cell.", "The remaining notes are on the crystal's structure and ground state.", "r²SCAN can make the volume of a compound of divalent Eu 5% too small.", "r²SCAN puts europium's filled 4f states too high, so the real gap may be much wider than r²SCAN's.", "r²SCAN+rVV10 can choose the wrong magnetic order, or give one to a crystal that really has none."], "caution": "Some of these results are doubtful; see the notes after them.", "structure": {"cell": {"a": 7.035, "b": 12.141, "c": 7.861, "beta": 107.37}, "sites": [["Na", "2a", 0, 0, 0], ["Na", "2a", 0, 0.3259, 0], ["Na", "2a", 0, 0.674, 0], ["Na", "2b", 0, 0.1662, 0.5], ["Eu", "2b", 0, 0.8343, 0.5], ["Si", "4c", 0.0503, 0.5001, 0.6552], ["Se", "4c", 0.2271, 0.501, 0.2518], ["Se", "4c", 0.2381, 0.655, 0.7478], ["Se", "4c", 0.2357, 0.3444, 0.7473]], "relaxed_in": "r²SCAN+rVV10", "starting_structure": "a calculated one from the Alexandria database"}, "values": {"refractive_index_at_long_wavelengths": 2.12, "electronic_permittivity": 4.48, "refractive_index_at_589_nm": 2.21, "refractive_index_at_589_nm_by_polarisation": {"perpendicular to the ab plane": 2.1, "along b": 2.26, "along a": 2.26}, "birefringence_at_long_wavelengths": 0.128, "birefringence_at_589_nm": 0.161, "abbe_number": null, "onset_of_direct_absorption_at_1_per_μm_eV": 2.68, "onset_above_band_gap_eV": 0.07, "onset_of_direct_absorption_at_10_per_μm_eV": 5.53, "direct_absorption_at_589_nm_per_μm": 0, "efficiency_of_an_ideal_solar_cell_0.5_μm_thick_by_direct_absorption_percent": 9.0}, "ground_state": {"method": "r²SCAN+rVV10", "program": "dft", "energy_above_hull_meV_per_atom": 0, "magnetic_order": "ferromagnetic", "kind_of_order_is_decided_in_this_method": false}, "notes_on_the_results": {"notes": ["Every transition is moved up by 1.82 eV, which makes the least direct gap 2.64 eV, as in HSE06. The band gap in HSE06 is 2.61 eV, and without phonons nothing is absorbed between the two.", "The transition across r²SCAN+rVV10's least direct gap, at a point near k = (0.67, 0, −0.5), is weak: its Kane energy 2|p|²/m is 0.08 eV, as a mean over polarisations. That is summed over the 3 transitions within about 0.03 eV of the lowest. No transition at that point up to 3.0 eV higher has a mean Kane energy of 1 eV.", "Some polarisation reaches 1 per μm at 2.67 eV, and at 2.77 eV all of them do, a spread of 0.10 eV. The first polarisation lies along a and the last perpendicular to the ab plane, 88° apart.", "Up to 10 eV, the mean ε₂, smoothed by 0.1 eV, has peaks of 0.81 at 3.4 eV, 8.0 at 6.6 eV and 8.5 at 8.9 eV.", "The mean index rises by 0.1092 from 656 to 486 nm, for an Abbe number of 11.1, which doesn't count, since the crystal absorbs at or near those wavelengths.", "Sunlight (AM1.5G) offers 4.9 mA/cm² above the band gap of 2.61 eV, of which a film 500 nm thick on a mirror, with no reflection at its front, absorbs 4.3. With only the radiative loss of a perfect absorber with that gap, a film's efficiency would be 9.0%. That is as uncertain as the absorption near the edge.", "The shift exceeds the gap that it corrects, so the strength of the absorption near the edge is uncertain. Where that absorption is strong, the index is uncertain too, even at long wavelengths. In a magnet one shift for all transitions is crude, and those within an ion's own shell, which colour many such crystals, are missing. r²SCAN+rVV10 misplaces the f levels of Eu, so the transitions from or to them are unreliable.", "The remaining notes are on the crystal's structure and ground state.", "The magnetic order is undecided, since the lowest states are too close to rank with confidence. The spins lie 7.0 Å or more apart and hardly couple, so they would be paramagnetic at all but the lowest temperatures."]}, "run_times": {"this_property": ["HSE06 single point with band energies (13 atoms, 3×3×3 k-mesh, bands at 9 k-points, spin-polarised): 86 s on 16 vCPUs (Intel Xeon).", "r²SCAN+rVV10 single point with independent-particle optics (13 atoms, 162 k-points, 153 bands, k·p interpolation between the k-points, spin-polarised): 3.2 min on 16 vCPUs (Intel Xeon).", "r²SCAN+rVV10 single point with independent-particle optics (13 atoms, 162 k-points, 1 k-point for the optics, 32 empty bands, spin-polarised): 3.4 min on 16 vCPUs (Intel Xeon).", "Together these used 2.1 vCPU-hours."]}}